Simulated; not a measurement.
{"formula": "Cd2Sn2SbP3", "space_group": "C2", "property": "quasiparticle band gap", "method": {"name": "G₀W₀ from r²SCAN, without phonons or spin–orbit coupling, but for the values that name the coupling", "program": "dft", "known_error": "In our tests on 16 semiconductors with heavy atoms, none an oxide, G₀W₀ from r²SCAN missed the measured band gap by 0.2 eV on average without spin–orbit coupling, and by 0.13 with it."}, "notes": ["For the gap with spin–orbit coupling, each band edge is moved as the coupling moves it in r²SCAN.", "The DFT code gives the quasiparticle levels, and our own scripts extrapolate them in plane waves and k-points and interpolate them onto a denser mesh of k-points."], "values": {"band_gap_eV": 0.75, "gap_type": "direct", "valence_top_at": "Γ", "conduction_bottom_at": "Γ", "least_direct_gap_eV": 0.75, "numerical_error_eV": 0.07, "quasiparticle_weight_at_valence_top": 0.74, "quasiparticle_weight_at_conduction_bottom": 0.75, "gap_between_the_same_states_in_r²SCAN_eV": 0.48, "gap_between_the_same_states_with_bare_exchange_eV": 5.1, "band_gap_with_spin_orbit_eV": 0.7, "least_direct_gap_with_spin_orbit_eV": 0.7}, "structure": {"cell": {"a": 13.273, "b": 6.029, "c": 6.097, "beta": 116.65}, "sites": [["Cd", "4c", 0.1358, 0, 0.8632], ["Sn", "4c", 0.1286, 0.5332, 0.3909], ["Sb", "2a", 0, 0.2603, 0], ["P", "2b", 0, 0.7672, 0.5], ["P", "4c", 0.2505, 0.2739, 0.7393]], "relaxed_in": "r²SCAN+rVV10", "starting_structure": "a calculated one from the Open Quantum Materials Database"}, "ground_state": {"method": "r²SCAN+rVV10", "program": "dft", "energy_above_hull_meV_per_atom": 25, "band_gap_eV": 0.46, "band_gap_with_spin_orbit_eV": 0.41, "magnetic_order": "none"}, "notes_on_the_results": {"notes": ["G₀W₀ starts from r²SCAN without rVV10, whose gap on this structure is 0.48 eV.", "On 64 k-points, with the screening and the empty bands cut off at 100 eV, G₀W₀'s gap is an unconverged 0.72 eV. Extrapolating the mesh, from 32 and 64 points, changes that by +0.05 eV. Extrapolating the basis, by runs with harder PAW files and cutoffs of up to 260 eV on a coarser mesh, and by a remainder that is fitted to higher cutoffs in small cells, changes it by −0.03 eV. The numerical error is about ±0.07 eV, mostly from the basis."]}, "run_times": {"this_property": ["G₀W₀@r²SCAN quasiparticle energies with their ground state, 3 runs (8 atoms): from 19 s (32 k-points, 544 bands, 100 eV screening cutoff) to 39 s (4×4×4 k-mesh, 544 bands, 100 eV screening cutoff) on 16 vCPUs (AMD EPYC), summing to 80 s.", "G₀W₀@r²SCAN quasiparticle energies with their ground state, 3 runs (8 atoms, 4 k-points): from 8 s (544 bands, 100 eV screening cutoff) to 21 s (1,109 bands, 165 eV screening cutoff) on 4 vCPUs (AMD EPYC), summing to 40 s.", "r²SCAN+rVV10 single point with band energies (8 atoms, 120 k-points, bands at 22 k-points): 17 s on 4 vCPUs (Intel Xeon 6975P-C).", "r²SCAN single point, 2 runs (8 atoms): 21 s (50 k-points) and 29 s (200 k-points) on 4 vCPUs.", "r²SCAN single point with band energies, 2 runs (8 atoms, 120 k-points): 11 s (bands at 5 k-points) and 71 s (bands at 180 k-points) on 4 vCPUs.", "r²SCAN single point with band energies (8 atoms, 120 k-points, bands at 2 k-points): 4 s on 16 vCPUs (AMD EPYC).", "r²SCAN+SOC single point with band energies (8 atoms, 75 k-points, with a search for the band edges over many further k-points): 12 s on 16 vCPUs (AMD EPYC).", "r²SCAN+rVV10 single point with band energies (8 atoms, 120 k-points, bands at 2 k-points): 16 s on 4 vCPUs (Intel Xeon 6975P-C).", "Together these used 39 vCPU-minutes."]}}